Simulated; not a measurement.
{"formula": "HoNi10Si2", "space_group": "P4/nmm", "property": "orbital make-up of the electronic states", "method": {"name": "r²SCAN, with Löwdin's projections of the states", "program": "our DFT code", "known_error": "In our tests on 61 crystals, our DFT code and VASP agreed within 0.05 eV on a centre and 1 point on a share nine times in ten, but another choice of orbitals often changes a share by 10 to 60% of itself, and typically moves a centre by 0.1 eV, or by 0.3 for an early metal's d and 0.7 for a metal's p."}, "notes": ["Our DFT code projects the states on free atoms' orbitals, made orthogonal by Löwdin's method, and our own script averages over energy, so counts and shares are approximate.", "A shell's centre is the mean energy of the middle 80% of its filled states, over all its element's atoms, and its marks are the means around their 10% and 90% points. Its count includes its share of the bonds, so a formally empty shell has one too.", "Energies are from the Fermi level, and states are counted down to −12 eV, or −17 for Ho 5d and Si 3p. A shell may have gaps between its marks, so its centre is a mean and needn't be a level. Weight in a distant band can pull a mark far out, and the centre too.", "Densities of states are of both spins, and are converged to about 5%, except beside narrow peaks and in dips. Those at the Fermi level are averaged over about 0.1 eV, so beside a steep edge they take in its tail.", "The rest of the states lies in shells that aren't named, such as most elements' outer s, or in no orbital, as between the atoms. Most metals' empty p shells aren't projected on, so their neighbours' counts and shares take in part of that weight.", "The d shell of Ho is wide enough to take in part of the neighbours' states, so its weight in the filled states and at the Fermi level can be too high.", "The remaining notes are on the crystal's structure and ground state.", "Ho is calculated as trivalent, with its 4f electrons held in the core, so their moment and levels are left out. Its PAW file is pslibrary's, regenerated with an added f projector that was set by agreement with VASP."], "caution": "The crystal's structure or ground state is in some doubt; see the notes after the results.", "structure": {"origin_choice": 2, "cell": {"a": 8.085, "c": 4.625}, "sites": [["Ho", "2c", 0.25, 0.25, 0.2197], ["Ni", "4d", 0, 0, 0], ["Ni", "8i", 0.25, 0.0256, 0.7285], ["Ni", "8i", 0.25, 0.6034, 0.2381], ["Si", "4e", 0, 0, 0.5]], "relaxed_in": "r²SCAN", "starting_structure": "a measured one from the Crystallography Open Database"}, "values": {"filled_shells": {"Ho 5d": {"electrons_per_atom": 2.4, "centre_eV": -3.07, "lower_mark_eV": -6.9, "upper_mark_eV": -0.9}, "Ni 3d": {"electrons_per_atom": 8.9, "centre_eV": -1.99, "lower_mark_eV": -3.8, "upper_mark_eV": -0.5}, "Si 3p": {"electrons_per_atom": 3.1, "centre_eV": -4.83, "lower_mark_eV": -6.8, "upper_mark_eV": -2.0}}, "states_at_the_fermi_level_per_eV_per_atom": 0.74, "mean_states_per_eV_per_atom_in_ranges_from_the_fermi_level": {"−1.5 to 0 eV": 1.88, "−0.3 to 0 eV": 1.1, "0 to 0.3 eV": 0.56, "0 to 1.5 eV": 0.48}, "shares_at_the_fermi_level_percent": {"Ni 3d": 85, "Si 3p": 5, "Ho 5d": 2, "the rest": 8}, "states_at_the_fermi_level_per_eV_per_atom_of_its_element": {"Ho 5d": 0.19, "Ni 3d": 0.82, "Si 3p": 0.23}}, "ground_state": {"method": "r²SCAN", "program": "our DFT code", "energy_above_hull_meV_per_atom": 11, "magnetic_order_without_4f_moments": "antiferromagnetic", "kind_of_order_is_decided_in_this_method": false}, "notes_on_the_results": {"notes": ["Within 1.5 eV of the Fermi level the density of states, per eV and atom and averaged over about 0.1 eV, is highest (2.47) at −0.90 eV. Within 1.5 eV of the Fermi level it is lowest (0.29) at +1.10 eV.", "The remaining notes are on the crystal's structure and ground state.", "The magnetic order is undecided, since the lowest states are too close to rank with confidence. Only some starts reach its moments, and DFT often gives such a metal moments that the real one lacks, so this one's may not be real. In the real crystal, ordered 4f spins can induce such weak moments, and set their order."]}, "run_times": {"this_property": ["Our DFT code, r²SCAN single point with density of states (26 atoms, 200 k-points, 896-point k-mesh for the density of states, spin-polarised): 8.6 min on 16 vCPUs (Intel Xeon)."]}}